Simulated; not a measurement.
{"formula": "RbUOS2", "space_group": "P2_1/m", "property": "altermagnetism and spin splitting", "method": {"name": "r²SCAN+rVV10", "program": "dft", "known_error": "Its classing of a given order agreed with a second analysis for all 137 antiferromagnets in our tests, so it is as sure as the calculated order and structure."}, "notes": ["These values belong to the calculated collinear order, which may well not be the real one, and another order would have others.", "The values leave out spin–orbit coupling.", "The remaining notes are on the crystal's structure and ground state.", "A partly filled 5f shell has several states in r²SCAN, and a calculation can end in one that is up to 0.1 eV per atom above the lowest, with another gap and another ranking of the magnetic orders.", "The moments on uranium are the spins alone, without the orbital moment, which opposes the spin and is usually as large or larger. The real moments on uranium, and their order, may be quite different, or they may vanish.", "r²SCAN puts the filled 5f levels of uranium too high and the empty ones too low, so the real gap may be much wider than r²SCAN's.", "With spin–orbit coupling a gap in r²SCAN+rVV10 is usually too narrow, so it needn't be nearer the real one than the gap without.", "r²SCAN+rVV10 can choose the wrong magnetic order, or give one to a crystal that really has none."], "structure": {"cell": {"a": 7.606, "b": 4.105, "c": 8.802, "beta": 104.98}, "sites": [["Rb", "2e", 0.1936, 0.25, 0.3166], ["U", "2e", 0.3133, 0.25, 0.8253], ["O", "2e", 0.063, 0.25, 0.7674], ["S", "2e", 0.6565, 0.25, 0.3598], ["S", "2e", 0.678, 0.25, 0.9591]], "relaxed_in": "r²SCAN+rVV10", "starting_structure": "a calculated one from the Alexandria database"}, "values": {"is_altermagnet": false, "largest_spin_moment_within_a_sphere_μB": 0.82}, "ground_state": {"method": "r²SCAN+rVV10", "program": "dft", "energy_above_hull_meV_per_atom": 56, "magnetic_order": "antiferromagnetic"}, "notes_on_the_results": {"notes": ["In the calculated order, spins are opposed in all of the U–U pairs at 4.10 Å and in half at 4.15 Å. The real crystal's pattern can be another.", "It isn't an altermagnet, since a translation takes one spin's atoms to the other's, which makes the two spins' bands the same at every k-point. None of the orders that were searched is one."]}}